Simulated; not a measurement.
{"formula": "AgInCr4S8", "space_group": "F-43m", "property": "orbital make-up of the electronic states", "method": {"name": "r²SCAN, with Löwdin's projections of the states", "program": "our DFT code", "known_error": "In our tests on 61 crystals, our DFT code and VASP agreed within 0.05 eV on a centre and 1 point on a share nine times in ten, but another choice of orbitals often changes a share by 10 to 60% of itself, and typically moves a centre by 0.1 eV, or by 0.3 for an early metal's d and 0.7 for a metal's p."}, "notes": ["Our DFT code projects the states on free atoms' orbitals, made orthogonal by Löwdin's method, and our own script averages over energy, so counts and shares are approximate.", "A shell's centre is the mean energy of the middle 80% of its filled states, over all its element's atoms, and its marks are the means around their 10% and 90% points. Its count includes its share of the bonds, so a formally empty shell has one too.", "Energies are from the valence-band top, and states are counted down to −12 eV, or −17 for In 5s, In 5p, Cr 3d and S 3p. A shell may have gaps between its marks, so its centre is a mean and needn't be a level. Weight in a distant band can pull a mark far out, and the centre too.", "The shares of the highest filled and the lowest empty state are means over any states that are degenerate with them. Those within 0.3 eV can differ, since a flatter band nearby can outweigh that state.", "The rest of the states lies in shells that aren't named, such as most elements' outer s, or in no orbital, as between the atoms. Most metals' empty p shells aren't projected on, so their neighbours' counts and shares take in part of that weight.", "These states are calculated without spin–orbit coupling, which would split In 5p.", "The remaining notes are on the crystal's structure and ground state.", "r²SCAN can choose the wrong magnetic order, or give one to a crystal that really has none."], "caution": "The crystal's structure or ground state is in some doubt; see the notes after the results.", "structure": {"cell": {"a": 10.245}, "sites": [["Ag", "4a", 0, 0, 0], ["In", "4c", 0.25, 0.25, 0.25], ["Cr", "16e", 0.6291, 0.6291, 0.6291], ["S", "16e", 0.3891, 0.3891, 0.3891], ["S", "16e", 0.8606, 0.8606, 0.8606]], "relaxed_in": "r²SCAN", "starting_structure": "a calculated one from the Materials Project"}, "values": {"filled_shells": {"Ag 4d": {"electrons_per_atom": 9.7, "centre_eV": -3.18, "lower_mark_eV": -4.6, "upper_mark_eV": -1.2}, "In 5s": {"electrons_per_atom": 1.0, "centre_eV": -6.92, "lower_mark_eV": -13.3, "upper_mark_eV": -3.1}, "In 5p": {"electrons_per_atom": 1.5, "centre_eV": null, "lower_mark_eV": null, "upper_mark_eV": -1.6}, "Cr 3d": {"electrons_per_atom": 4.7, "centre_eV": -2.04, "lower_mark_eV": -5.2, "upper_mark_eV": -0.6}, "S 3p": {"electrons_per_atom": 4.7, "centre_eV": -3.01, "lower_mark_eV": -5.1, "upper_mark_eV": -0.9}}, "shares_within_0.3_eV_of_the_valence_band_top_percent": {"S 3p": 60, "Cr 3d": 27, "Ag 4d": 9, "the rest": 4}, "shares_within_0.3_eV_of_the_conduction_band_bottom_percent": {"Cr 3d": 39, "In 5s": 31, "S 3p": 14, "In 5p": 1, "Ag 4d": 1, "the rest": 14}, "shares_of_the_highest_filled_state_percent": {"S 3p": 61, "Cr 3d": 26, "Ag 4d": 8, "the rest": 4}, "shares_of_the_lowest_empty_state_percent": {"Cr 3d": 39, "In 5s": 35, "S 3p": 9, "the rest": 16}, "other_spins_edge_below_the_valence_band_top_eV": 0.04, "other_spins_edge_above_the_conduction_band_bottom_eV": 0.59, "top_and_bottom_have_opposite_spins": true}, "ground_state": {"method": "r²SCAN", "program": "our DFT code", "energy_above_hull_meV_per_atom": 0, "magnetic_order": "ferromagnetic"}, "notes_on_the_results": {"notes": ["Part of In 5p lies far down, among the s bands, which pull its lower mark down to −13.0 eV, and can pull its centre too, which comes out at −6.34 eV, so neither is given as a value.", "The remaining notes are on the crystal's structure and ground state.", "The gap depends on the magnetic order: on the k-points of the final runs in r²SCAN, an order with opposed spins at +5.1 meV per Cr has a gap about 0.7 eV wider than the given order's.", "Without a U, the gap in r²SCAN of a compound with moments on an open d shell can be several times too narrow."]}, "run_times": {"this_property": ["Our DFT code, r²SCAN single point with density of states (14 atoms, 5×5×5 k-mesh, 10×10×10 k-mesh for the density of states, spin-polarised): 33 s on 16 vCPUs (AMD EPYC)."]}}